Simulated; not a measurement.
{"formula": "RuBr4", "space_group": "P2/m", "property": "effective masses", "method": {"name": "r²SCAN+rVV10 without spin–orbit coupling or phonons, as the bare bands' conductivity masses, averaged over each edge's carriers at 300 K", "program": "The DFT code and BoltzTraP2 26.3.1"}, "notes": ["A carrier's mass is the harmonic mean over directions.", "The distance to the next band is the least at one k-point, among the states within 0.1 eV of the edge.", "The moments are held in their order, which a real crystal may have lost at 300 K. Another order, even of nearly the same energy, can halve or double a heavy mass.", "The magnetic cell is 4 times as large as the crystal's primitive cell. That folds the bands, so the next band can be the same one, brought from another wavevector.", "The remaining notes are on the crystal's structure and ground state.", "Without a U, the gap in r²SCAN+rVV10 of a compound with moments on an open d shell can be several times too narrow.", "r²SCAN+rVV10 can choose the wrong magnetic order, or give one to a crystal that really has none."], "caution": "Some of these results are doubtful; see the notes after them.", "structure": {"cell": {"a": 5.875, "b": 3.715, "c": 6.222, "beta": 92.31}, "sites": [["Ru", "1a", 0, 0, 0], ["Br", "2m", 0.262, 0, 0.3092], ["Br", "2n", 0.2226, 0.5, 0.8332]], "relaxed_in": "r²SCAN+rVV10", "starting_structure": "a calculated one from the Alexandria database"}, "values": {"electron_mass_mₑ": 6.8, "electron_masses_by_direction_mₑ": {"at 7° from [101]": 4.2, "along b": 8.3, "at 3° from [10−1]": 12}, "electron_density_of_states_mass_mₑ": 10, "effective_density_of_conduction_states_at_300_K_per_cm3": 8.2e+20, "distance_to_the_next_conduction_band_of_its_spin_eV": 0.0, "hole_mass_mₑ": 4.9, "hole_masses_by_direction_mₑ": {"along b": 3.0, "at 4° from [101]": 5.8, "at 7° from [10−1]": 9.5}, "hole_density_of_states_mass_mₑ": 9.1, "effective_density_of_valence_states_at_300_K_per_cm3": 6.9e+20, "distance_to_the_next_valence_band_of_its_spin_eV": 0.0}, "ground_state": {"method": "r²SCAN+rVV10", "program": "dft", "energy_above_hull_meV_per_atom": 0, "magnetic_order": "antiferromagnetic"}, "notes_on_the_results": {"notes": ["The gap of these bands, 0.77 eV, is well under HSE06's, 1.52, so their edges may be other states than the real ones, or have other shapes.", "The remaining notes are on the crystal's structure and ground state.", "In its magnetic order, a distortion shifts atoms by up to 0.01 Å, which is averaged out in the structure that is given.", "The ground state leaves out spin–orbit coupling, which is strong on Ru, and can change or remove the moments, and with them the order and any gap."], "on_the_method": {"known_error": "We have no test on magnets or on bands as narrow as its electrons' and holes', whose masses depend strongly on the functional, and whose real carriers often hop as small polarons."}}, "run_times": {"this_property": ["r²SCAN+rVV10 single point with band energies, 7 runs (20 atoms, 80 k-points, spin-polarised): from 8 s (bands at 2 k-points) to 72 s (bands at 320 k-points) on 16 vCPUs, summing to 4.3 min.", "BoltzTraP2, band interpolation and Boltzmann transport (20 atoms, 26 bands, 661 irreducible k-points): 30 s on 4 vCPUs (AMD EPYC).", "Together these used 71 vCPU-minutes."]}}